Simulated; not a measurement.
{"formula": "Zn7Al6", "space_group": "R-3m", "property": "Bader charges", "method": {"name": "r²SCAN, with Bader's analysis of the density", "program": "our DFT code", "known_error": "In our tests on over 100 crystals, our DFT code's and VASP's mean charges of an element differed by 0.01 e in the median, and by about 0.3 e at most, in perchlorates, where our DFT code's match a calculation with all the electrons."}, "notes": ["Sites are numbered by element in the order of the structure's list, and are given only where an element's atoms differ by 0.05 e or more.", "A Bader charge is not an oxidation state: in a salt it's usually smaller, and in an alloy it also counts how the atoms share the space.", "Our own script averages the atoms' charges, and gives any maximum of the density on a bond between two like atoms of a non-metal or metalloid to those atoms.", "Electrons between the atoms, as in an electride, count as an atom's unless the density has a maximum there."], "values": {"mean_charges_e": {"Zn": -0.37, "Al": 0.44}, "charges_of_unlike_sites_e": {"Al1": 0.39, "Al2": 0.45, "Al3": 0.47}, "mean_basin_volumes_Å3": {"Zn": 15.5, "Al": 15.3}}, "structure": {"cell": {"a": 4.992, "c": 27.823}, "sites": [["Zn", "3a", 0, 0, 0], ["Zn", "18h", 0.1655, 0.8345, 0.7451], ["Al", "6c", 0, 0, 0.1657], ["Al", "6c", 0, 0, 0.3472], ["Al", "6c", 0, 0, 0.4536]], "relaxed_in": "r²SCAN", "starting_structure": "a calculated one from the Alexandria database"}, "ground_state": {"method": "r²SCAN", "program": "our DFT code", "energy_above_hull_meV_per_atom": 88, "magnetic_order": "none"}, "run_times": {"this_property": ["Our DFT code, r²SCAN single point with Bader charges (13 atoms, 500 k-points): 30 s on 4 vCPUs (Intel Xeon)."]}}